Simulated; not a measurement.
{"formula": "Hf3Pt4Sb4", "space_group": "I-42m", "property": "relaxed structure and formation energy", "method": {"name": "r²SCAN", "program": "our DFT code", "known_error": "On compounds other than oxides and halides in our tests, it missed measured formation enthalpies by 0.06 eV per atom and volumes by 1.6% on average. Its competing phases and elements may have used one too. Put on one zero, their energies agreed within 0.13 meV per atom in nine of ten, but about one magnetic run in fifty ended in another state."}, "notes": ["A learned potential took the relaxation's first steps, and DFT finished it. No distortion of lower symmetry was looked for, except any that an order of spins or orbitals brings, so the crystal may be unstable against one.", "The values with spin–orbit coupling rest on a further run, with no atom moved. All the others leave it out. In our tests on six compounds, our DFT code and VASP differed by 0.01 eV per atom on average in the coupling's effect on the formation energy.", "The hull is built from a list of measured and predicted phases of these elements, in the same method. Most of those were relaxed by a learned potential and then loosely by DFT, which in a few left the potential's cell as it was.", "In our tests the cohesive energies of 22 transition metals missed by 0.4 eV per atom on average, and a compound carries its elements' errors in proportion.", "A label such as Hf1 counts that element's sites, in the structure's order.", "The formation energy is relative to hcp Hf, fcc Pt and rhombohedral Sb.", "Our list of phases has no other structure of this formula, so none was compared.", "With spin–orbit coupling a gap in r²SCAN is usually too narrow, so it needn't be nearer the real one than the gap without."], "caution": "Some of these results are doubtful; see the notes after them.", "values": {"formation_energy_eV_per_atom": -0.962, "energy_above_hull_meV_per_atom": 0, "cohesive_energy_eV_per_atom": 5.69, "band_gap_eV": 1.08, "gap_is_direct": false, "least_direct_gap_eV": 1.56, "density_g_per_cm3": 11.87, "volume_Å3_per_atom": 22.93, "magnetic_order": "none", "formation_energy_with_spin_orbit_eV_per_atom": -0.952, "band_gap_with_spin_orbit_eV": 0.95, "least_direct_gap_with_spin_orbit_eV": 1.43, "dimensions_of_bonding": 3, "is_polar": false, "nearest_neighbours_Å": {"Hf–Pt": 2.67, "Pt–Sb": 2.7}, "neighbours": {"Hf1": "4 Pt at 2.67 Å and 6 Sb (4 at 3.18 and 2 at 3.32 Å)", "Hf2": "4 Pt at 2.70 Å and 6 Sb (2 at 3.12 and 4 at 3.19 Å)", "Pt": "3 Hf (1 at 2.67 and 2 at 2.70 Å) and 4 Sb (1 at 2.70, 1 at 2.71 and 2 at 2.78 Å)", "Sb1": "4 Pt at 2.78 Å and 4 Hf (2 at 3.12 and 2 at 3.18 Å)", "Sb2": "4 Pt (2 at 2.70 and 2 at 2.71 Å) and 5 Hf (4 at 3.19 and 1 at 3.32 Å)"}, "lowest_mixture_of_other_formulas": [{"formula": "HfPt", "space_group": "Cmcm", "share_of_atoms": 0.45, "formation_energy_eV_per_atom": -1.221, "structure_is_from": "the Materials Project"}, {"formula": "PtSb2", "space_group": "Pa-3", "share_of_atoms": 0.416, "formation_energy_eV_per_atom": -0.53, "structure_is_from": "the Materials Project"}, {"formula": "Hf5Sb9", "space_group": "P4/n", "share_of_atoms": 0.134, "formation_energy_eV_per_atom": -0.498, "structure_is_from": "the Materials Project"}], "energy_above_that_mixture_meV_per_atom": -125}, "structure": {"cell": {"a": 6.36, "c": 12.472}, "sites": [["Hf", "2a", 0, 0, 0], ["Hf", "4d", 0, 0.5, 0.25], ["Pt", "8i", 0.2345, 0.2345, 0.1312], ["Sb", "4c", 0, 0.5, 0], ["Sb", "4e", 0, 0, 0.2665]], "relaxed_in": "r²SCAN", "before_relaxation": {"source": "a calculated one from the Open Quantum Materials Database", "space_group": "I-42m", "cell": {"a": 6.382, "c": 12.52}, "sites": [["Hf", "2a", 0, 0, 0], ["Hf", "4d", 0, 0.5, 0.25], ["Pt", "8i", 0.2344, 0.2344, 0.1311], ["Sb", "4c", 0, 0.5, 0], ["Sb", "4e", 0, 0, 0.2666]]}}, "notes_on_the_results": {"notes": ["The relaxed crystal is itself among the listed phases, one from OQMD.", "No moments survive from a start with parallel spins.", "The band gap is indirect, from Γ to the zone-boundary point k = (0, 0, 1). The least direct gap lies at Γ. Here k is in the reciprocal axes of the conventional cell.", "Without spin–orbit coupling, a narrow gap in r²SCAN of a compound of Sb, Te, Hg or Tl can be too wide as well as too narrow."]}, "run_times": {"relaxation_and_ground_state": ["The learned potential PET-MAD, first guess at the structure, which DFT may not use (11 atoms): 10 s on 4 vCPUs (Intel Xeon).", "Our DFT code, r²SCAN single point, 3 runs (11 atoms): from 7 s (3×3×3 k-mesh) to 18 s (147 k-points) on 4 vCPUs, summing to 40 s.", "Our DFT code, r²SCAN relaxation (11 atoms, 36 k-points, 5 steps): 16 s on 4 vCPUs (AMD EPYC).", "Our DFT code, r²SCAN single point with band energies, 2 runs (11 atoms, 36 k-points): 19 s (bands at 40 k-points) and 33 s (bands at 25 k-points) on 4 vCPUs.", "Our DFT code, r²SCAN+SOC single point with band energies, 2 runs (11 atoms, 3×3×3 k-mesh): 16 s (bands at 10 k-points) and 16 s (with a search for the band edges over many further k-points) on 16 vCPUs (AMD EPYC).", "Together these used 16 vCPU-minutes."]}}